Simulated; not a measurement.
{"formula": "Zr4TaC4", "space_group": "I4/m", "property": "Bader charges", "method": {"name": "r²SCAN, with Bader's analysis of the density", "program": "our DFT code", "known_error": "In our tests on over 100 crystals, our DFT code's and VASP's mean charges of an element differed by 0.01 e in the median, and by about 0.3 e at most, in perchlorates, where our DFT code's match a calculation with all the electrons."}, "notes": ["A Bader charge is not an oxidation state: in a salt it's usually smaller, and in an alloy it also counts how the atoms share the space.", "Our own script averages the atoms' charges, and gives any maximum of the density on a bond between two like atoms of a non-metal or metalloid to those atoms.", "Electrons between the atoms, as in an electride, count as an atom's unless the density has a maximum there.", "The values leave out spin–orbit coupling."], "caution": "The crystal's structure or ground state is in some doubt; see the notes after the results.", "structure": {"cell": {"a": 7.302, "c": 4.737}, "sites": [["Zr", "8h", 0.192, 0.3921, 0], ["Ta", "2a", 0, 0, 0], ["C", "8h", 0.0935, 0.7095, 0]], "relaxed_in": "r²SCAN", "starting_structure": "a calculated one from the Alexandria database"}, "values": {"mean_charges_e": {"Zr": 1.82, "Ta": 1.07, "C": -2.09}, "mean_basin_volumes_Å3": {"Zr": 12.7, "Ta": 18.6, "C": 14.2}}, "ground_state": {"method": "r²SCAN", "program": "our DFT code", "energy_above_hull_meV_per_atom": 73, "magnetic_order": "ferromagnetic", "kind_of_order_is_decided_in_this_method": false}, "notes_on_the_results": {"notes": ["The remaining notes are on the crystal's structure and ground state.", "The magnetic order is undecided, since a rougher run with opposed spins, which are slight within the atomic spheres, ended near or below parallel spins and wasn't followed up. DFT often gives a metal weak moments that the real one lacks, so this one's may not be real."]}, "run_times": {"this_property": ["Our DFT code, r²SCAN single point with Bader charges (9 atoms, 768 k-points, spin-polarised): 23 s on 16 vCPUs (AMD EPYC)."]}}